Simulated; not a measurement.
{"formula": "C18H6F18N2", "space_group": "P-1", "property": "spin–orbit splittings at the band edges", "method": {"name": "r²SCAN with spin–orbit coupling", "program": "dft", "known_error": "In our tests on 11 semiconductors with no atom heavier than tellurium, r²SCAN's split-off energies were typically 5% under the measured ones (in Carrier and Wei, arXiv:cond-mat/0403409), while its gaps are usually too narrow, and its spin splittings have had only one test against measurement (Sakano et al., arXiv:1205.3005)."}, "notes": ["The bands, and so the gap, were made self-consistent with spin–orbit coupling, with no atom moved.", "The crystal has an inversion, which with time reversal keeps every level twofold, so no band's spins are split.", "Coordinates of k are in the reciprocal axes of the conventional cell.", "The remaining notes are on the crystal's structure and ground state.", "In a crystal of molecules, the gap in r²SCAN+rVV10 was typically 35 to 45% narrower than by G₀W₀ in our tests."], "structure": {"cell": {"a": 4.883, "b": 5.146, "c": 18.277, "alpha": 84.16, "beta": 86.94, "gamma": 92.07}, "sites": [["C", "2i", 0.0072, 0.4175, 0.3649], ["C", "2i", 0.0348, 0.748, 0.5703], ["C", "2i", 0.138, 0.1995, 0.7178], ["C", "2i", 0.1698, 0.3787, 0.6472], ["C", "2i", 0.2041, 0.3421, 0.7862], ["C", "2i", 0.197, 0.3055, 0.9291], ["C", "2i", 0.232, 0.161, 0.8588], ["C", "2i", 0.3744, 0.344, 0.5941], ["C", "2i", 0.3953, 0.5168, 0.5297], ["H", "2i", 0.0961, 0.0878, 0.4411], ["H", "2i", 0.1712, 0.3852, 0.3251], ["H", "2i", 0.5153, 0.1874, 0.6011], ["N", "2i", 0.2308, 0.7179, 0.5187], ["F", "2i", -0.0036, 0.4903, 0.2028], ["F", "2i", 0.0402, 0.9646, 0.8645], ["F", "2i", 0.0635, 0.6325, 0.0598], ["F", "2i", 0.1247, 0.9006, 0.2721], ["F", "2i", 0.2672, 0.149, 0.987], ["F", "2i", 0.3066, -0.0038, 0.7163], ["F", "2i", 0.358, 0.5224, 0.9226], ["F", "2i", 0.4436, 0.4813, 0.7707], ["F", "2i", 0.4821, 0.0604, 0.8574]], "relaxed_in": "r²SCAN+rVV10", "starting_structure": "a measured one from the Crystallography Open Database"}, "values": {"r²SCAN_gap_without_the_coupling_eV": 3.29, "r²SCAN_gap_with_the_coupling_eV": 3.29, "valence_top_at": "near k = (0.49, −0.49, 0.42)", "conduction_bottom_at": "zone-boundary point k = (0, 0.5, 0)", "valence_spin_splitting_meV": 0, "valence_spin_splitting_coefficient_α_eV_Å": 0, "conduction_spin_splitting_meV": 0, "conduction_spin_splitting_coefficient_α_eV_Å": 0}, "ground_state": {"method": "r²SCAN+rVV10", "program": "dft", "energy_above_hull_meV_per_atom": 229, "magnetic_order": "none"}, "notes_on_the_results": {"notes": ["Without the coupling, neither edge is a threefold level that lies clear of the other bands, so no split-off energy is given.", "The remaining notes are on the crystal's structure and ground state.", "Its volume ends 6% smaller than in the measured structure from which it began. The calculation leaves out thermal and zero-point expansion."]}, "run_times": {"this_property": ["r²SCAN single point, 2 runs (44 atoms): 19 s (24 k-points) and 41 s (98 k-points) on 16 vCPUs (Intel Xeon).", "r²SCAN single point with band energies, 2 runs (44 atoms, 24 k-points): 9 s (bands at 28 k-points) and 11 s (bands at 69 k-points) on 16 vCPUs (AMD EPYC).", "r²SCAN+SOC single point with band energies (44 atoms, 24 k-points, with a search for the band edges over many further k-points): 43 s on 16 vCPUs (Intel Xeon).", "Together these used 33 vCPU-minutes."]}}